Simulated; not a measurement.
{"material": "amorphous Sn₆₀In₂₆Ga₁₄ oxide", "family": "amorphous oxide semiconductors", "design": {"base": "Sn", "second": "In", "second_percent": 26, "third": "Ga", "third_percent": 14, "fourth": null, "fourth_percent": 0}, "nominal_atomic_percent": {"Ga": 5.0, "In": 9.29, "O": 64.29, "Sn": 21.43}, "method": "One cell of this glass, which learned potentials quenched from the melt and DFT then relaxed. One cell's values scatter about the glass's. Springs kept the hot anions from pairing. So fast a quench leaves more disorder than a real glass has, and the composition may really crystallise or unmix. VASP then calculated the cells in r²SCAN+rVV10 at one k-point, without spin. A cell counts as relaxed if no force is over 0.15 eV/Å. A learned potential proposes how the ions follow a strain or a field, and directions in which it slides are pinned. That can leave one cell's modulus a fifth too high. The moduli are Voigt's averages, an upper bound. Neighbours are counted within 1.32 times the cation's usual distance to its three nearest anions, and their means are over the cations. The mean bond length averages each kind of bond's median. The formation energy is from the elements' crystals and molecules, whose runs had their own cutoff and k-meshes, with no correction. The electrons' responses are plain r²SCAN's. The spectrum is of independent electrons on a finer mesh, with the empty bands raised by HSE06's shift. Tauc's line is fitted where α is 30,000 to 200,000 per cm, and no gap is given where it ends well below the cells' lowest transitions. The index is at 633 nm, from ε∞ in a finite field, with that spectrum's dispersion.", "check_against_measurements": {"summary": "Against measurements on dense films and bulk glasses of oxides and oxynitrides, this method's mean error, and its root-mean-square error in a change, were: density 1% low and 5% (45 cases); Young's modulus 18% low and 21% (29 cases); index 1% high and 3% (34 cases); dielectric constant κ 3% low and 37% (76 cases); Tauc gap 13% low and 23% (31 cases, and 1 with no value). Over amorphous materials of all sorts, they were 1% high and 2% for 50 bond lengths, and 1% high and 13% for 53 coordination numbers. No formation energy or thermal conductivity was compared.", "properties": {"density": {"bar": "met", "least_change_taken_as_resolved": "12%"}, "Young's modulus": {"bar": "missed, with an error in a change of 21% (23% among films), against a bar of 11% and 64% for predicting no change", "least_change_taken_as_resolved": "26%"}, "refractive index": {"bar": "missed, with an error in a change of 4.1% among films, against a bar of 3.5% and 19% for predicting no change", "least_change_taken_as_resolved": "7%"}, "dielectric constant κ": {"bar": "missed, with an error in a change of 37% (45% among films), against a bar of 15% and 90% for predicting no change", "least_change_taken_as_resolved": "57%"}, "mean bond length": {"bar": "missed, with an error in a change of 2.7% among films, against a bar of 2% and 22% for predicting no change", "least_change_taken_as_resolved": "4%"}, "mean coordination number": {"bar": "missed, with an error in a change of 13% (15% among films), against a bar of 10% and 69% for predicting no change", "least_change_taken_as_resolved": "17%"}}}, "atoms_in_the_cell": {"Ga": 5, "In": 9, "O": 63, "Sn": 21}, "density_g_per_cm3": 6.588, "youngs_modulus_gpa": 125.052, "mean_coordination": 5.743, "mean_bond_length_angstrom": 2.076, "formation_energy_ev_per_atom": -1.805, "bulk_modulus_gpa": 130.558, "shear_modulus_gpa": 46.648, "failures": [], "structure_from_the_learned_potential": {"cubic_cell_side_angstrom": 10.737, "positions_angstrom": {"Ga": [[5.627, 4.69, 4.063], [5.612, 2.062, 3.153], [2.878, 0.139, 2.441], [8.263, 2.037, 1.947], [8.376, 9.844, 0.856]], "In": [[1.457, 9.841, 6.14], [0.38, 4.824, 9.902], [10.388, 0.045, 8.61], [3.183, 4.115, 1.761], [0.369, 1.52, 0.561], [8.106, 6.08, 1.906], [6.209, 7.804, 10.143], [8.195, 2.617, 9.125], [5.099, 2.033, 7.707]], "O": [[1.553, 8.793, 10.518], [3.928, 0.941, 6.301], [6.409, 6.18, 3.307], [7.798, 3.873, 1.432], [10.162, 3.214, 8.8], [1.788, 4.361, 3.461], [10.04, 6.89, 5.697], [0.328, 9.272, 4.376], [6.656, 0.362, 5.995], [4.741, 4.086, 7.68], [10.11, 2.334, 2.66], [0.645, 7.503, 1.876], [4.996, 3.011, 4.726], [3.595, 0.318, 0.692], [8.541, 5.664, 7.393], [5.403, 9.313, 7.251], [3.579, 6.32, 2.075], [6.197, 2.287, 9.872], [6.422, 6.185, 0.612], [7.417, 2.299, 3.753], [1.365, 0.729, 9.658], [9.386, 0.456, 5.156], [8.822, 0.094, 2.321], [9.825, 9.843, 10.417], [6.408, 1.342, 1.657], [5.259, 3.834, 2.303], [9.621, 3.022, 5.949], [3.114, 2.124, 2.663], [1.77, 6.937, 4.42], [9.04, 1.736, 0.163], [1.805, 0.55, 4.468], [0.517, 4.846, 6.46], [1.025, 0.16, 1.972], [2.405, 3.279, 5.988], [7.812, 8.29, 8.715], [6.711, 9.831, 0.025], [2.849, 6.175, 7.183], [0.77, 0.988, 7.077], [7.062, 2.803, 7.141], [5.583, 8.569, 4.213], [4.094, 5.69, 4.668], [4.558, 0.467, 3.7], [2.216, 6.037, 10.319], [10.606, 9.09, 7.454], [4.518, 0.487, 9.021], [1.902, 3.844, 8.699], [8.41, 0.599, 8.111], [10.02, 5.36, 0.942], [3.396, 8.735, 5.485], [3.141, 8.943, 2.469], [7.251, 4.879, 5.339], [5.863, 6.753, 6.429], [4.197, 4.133, 10.592], [4.174, 8.581, 10.406], [10.348, 6.768, 9.25], [8.603, 7.607, 3.449], [8.112, 8.508, 6.109], [4.947, 6.582, 8.81], [1.235, 3.482, 0.813], [8.546, 7.942, 0.826], [9.788, 5.302, 3.658], [2.694, 9.153, 7.879], [7.188, 4.553, 9.281]], "Sn": [[4.126, 7.732, 7.287], [10.507, 0.313, 3.562], [4.945, 10.153, 5.372], [8.049, 1.819, 5.577], [2.882, 10.116, 9.644], [2.762, 7.614, 0.828], [5.468, 0.659, 0.07], [6.161, 4.199, 0.301], [10.605, 7.452, 3.807], [10.447, 7.954, 0.131], [2.213, 5.237, 5.404], [3.443, 5.102, 8.939], [0.735, 2.961, 7.241], [3.72, 7.512, 3.767], [9.418, 7.491, 7.556], [7.351, 9.781, 7.428], [3.177, 2.012, 4.696], [6.557, 5.03, 7.386], [9.361, 4.964, 5.645], [0.102, 4.182, 2.382], [7.084, 7.339, 4.81]]}}, "structure_relaxed_by_dft": {"cubic_cell_side_angstrom": 10.716, "positions_angstrom": {"Ga": [[5.645, 4.662, 4.1], [5.582, 2.049, 3.151], [2.871, 0.133, 2.429], [8.238, 2.023, 1.957], [8.363, 9.84, 0.838]], "In": [[1.463, 9.829, 6.127], [0.379, 4.813, 9.887], [10.38, 0.059, 8.584], [3.176, 4.111, 1.771], [0.375, 1.507, 0.549], [8.095, 6.078, 1.901], [6.225, 7.78, 10.127], [8.168, 2.617, 9.126], [5.076, 2.022, 7.637]], "O": [[1.563, 8.781, 10.485], [3.872, 0.91, 6.283], [6.433, 6.161, 3.333], [7.796, 3.865, 1.433], [10.135, 3.204, 8.789], [1.765, 4.339, 3.473], [9.994, 6.884, 5.665], [0.328, 9.259, 4.373], [6.616, 0.383, 6.0], [4.731, 4.071, 7.666], [10.083, 2.326, 2.686], [0.648, 7.496, 1.862], [4.977, 2.975, 4.755], [3.596, 0.316, 0.678], [8.518, 5.662, 7.374], [5.396, 9.284, 7.234], [3.573, 6.298, 2.07], [6.181, 2.309, 9.89], [6.378, 6.18, 0.649], [7.393, 2.299, 3.753], [1.387, 0.747, 9.623], [9.343, 0.448, 5.156], [8.802, 0.075, 2.333], [9.835, 9.838, 10.398], [6.393, 1.297, 1.671], [5.254, 3.825, 2.326], [9.614, 3.012, 5.937], [3.116, 2.128, 2.652], [1.765, 6.923, 4.403], [9.02, 1.713, 0.171], [1.773, 0.563, 4.457], [0.502, 4.857, 6.455], [1.016, 0.153, 1.965], [2.395, 3.276, 5.991], [7.805, 8.262, 8.686], [6.724, 9.833, 10.664], [2.846, 6.161, 7.173], [0.772, 0.993, 7.049], [7.051, 2.784, 7.162], [5.577, 8.574, 4.175], [4.084, 5.663, 4.66], [4.526, 0.451, 3.685], [2.216, 6.03, 10.296], [10.607, 9.07, 7.446], [4.532, 0.488, 8.976], [1.898, 3.829, 8.686], [8.396, 0.602, 8.112], [10.005, 5.361, 0.941], [3.392, 8.705, 5.466], [3.136, 8.916, 2.457], [7.223, 4.777, 5.359], [5.87, 6.745, 6.388], [4.182, 4.131, 10.588], [4.188, 8.552, 10.369], [10.34, 6.751, 9.217], [8.599, 7.635, 3.416], [8.1, 8.535, 6.098], [4.97, 6.547, 8.781], [1.226, 3.475, 0.815], [8.524, 7.926, 0.791], [9.74, 5.285, 3.645], [2.7, 9.132, 7.855], [7.175, 4.571, 9.279]], "Sn": [[4.126, 7.709, 7.276], [10.48, 0.317, 3.566], [4.929, 10.132, 5.358], [8.024, 1.827, 5.578], [2.889, 10.102, 9.611], [2.772, 7.601, 0.817], [5.465, 0.66, 0.057], [6.149, 4.195, 0.317], [10.591, 7.446, 3.787], [10.438, 7.941, 0.113], [2.203, 5.231, 5.402], [3.44, 5.081, 8.926], [0.721, 2.963, 7.226], [3.72, 7.487, 3.756], [9.407, 7.482, 7.531], [7.329, 9.778, 7.438], [3.145, 2.014, 4.687], [6.538, 5.035, 7.39], [9.325, 4.952, 5.63], [0.087, 4.167, 2.379], [7.09, 7.386, 4.781]]}}, "run_times": ["melt and quench on the learned potential PET-MAD-S 1.6 (with VASP's single points, to correct its pressure), 6 runs (98 atoms): 2,054 to 7,397 s each on 16 vCPUs (AMD EPYC, Intel Xeon).", "r²SCAN+rVV10 relaxation in VASP, 6 runs (98 atoms): 565 to 5,072 s each on 16 vCPUs (AMD EPYC, Intel Xeon).", "r²SCAN response to a field in VASP, 4 runs (98 atoms): 1,357 to 3,198 s each on 16 vCPUs (AMD EPYC, Intel Xeon).", "r²SCAN+rVV10 force constants in VASP, 4 runs (98 atoms): 1,494 to 2,632 s each on 16 vCPUs (AMD EPYC, Intel Xeon).", "r²SCAN+rVV10 elastic constants in VASP, 6 runs (98 atoms): 2,503 to 4,506 s each on 16 vCPUs (AMD EPYC, Intel Xeon).", "HSE06 levels in VASP, 4 runs (98 atoms): 317 to 383 s each on 16 vCPUs (AMD EPYC, Intel Xeon).", "r²SCAN optical spectrum in VASP, 4 runs (98 atoms): 1,384 to 2,281 s each on 16 vCPUs (AMD EPYC, Intel Xeon)."]}